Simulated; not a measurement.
{"title": "H₂O forming from OH and a neighbouring OH, on bare MgO(100) (after 2 HCl)", "sort": "an anion's removal by a neighbour's proton", "process": "chemical etching, by neutral molecules or atoms in a vacuum, with no ions, light or solvent", "equation": "*OH + *OH → *O + H₂O(g)", "notation": "A star marks an atom that is bound to the rest of the solid, a dot a dangling bond, and (g) one molecule or atom in the gas.", "surface": "bare MgO(100). The surface had already been through *Mg + *O + HCl(g) → *Mg–Cl + *O–H. Then came *Mg + *O + HCl(g) → *Mg–Cl + *O–H. Each earlier step gave the lowest such product that a search found, whatever its barrier. Their halogens were then tried in other places nearby, which gave no form over 0.1 eV lower.", "series": [{"series": "An anion takes a neighbour's proton and leaves (the earlier steps: 2 × HCl)", "what_changes": "the surface and its site", "here": "bare MgO(100); OH"}], "method": {"slab": "The slab was cut from the bulk crystal, with 3 planes, of which the lowest is held. Its back is bare and relaxed. For this record DFT relaxed all but the 32 held atoms of the slab's 100 (Mg₄₈H₂O₄₈Cl₂), in a periodic cell of 11.87 by 11.87 Å at 90° (1.41 nm²) that is 20 Å high. The cell's sides and the held atoms' places were set beforehand, with our DFT code, another plane-wave PAW code.", "dft": "Plane-wave PAW DFT in VASP 6.6.1, with a cutoff of 500 eV, the Γ point alone, Gaussian smearing of 0.01 eV and a dipole correction. Each gas is one molecule in a box, at the same cutoff. The PAW datasets are VASP's Cl_h, H_GW, Mg and O_GW_new, whose projectors are applied in real space on slabs. Structures were converged on r²SCAN+rVV10's own forces, to 0.03 eV/Å unless a doubt says otherwise, by our optimiser, in which a learned potential only chooses the next point. Each energy is then a single point from a fresh start, with its total moment held at a whole number. Where a closed shell on a slab had orbitals that polarise easily, or a narrow gap, a start with opposed moments was tried too, and a triplet if that won, if the gap was narrow or, in r²SCAN+rVV10, if one atom had filled and empty levels close together. A molecule with a small gap was tried at other total moments. Other methods began from r²SCAN+rVV10's moments, and on a slab kept an open shell's total. The lowest state is given, and that search can miss a lower one. The values in HSE06-D3(BJ), rev-vdW-DF2 and RPBE are such single points on r²SCAN+rVV10's structures, and not those methods' own minima or saddles. RPBE has no dispersion term, so can put a state that dispersion binds, as it does a large adsorbed molecule, far too high. Short launches in RPBE start each run, seed its spins, and print the charges of r²SCAN+rVV10's orbitals, which they then hold still. Their energies and forces, of which VASP can warn, aren't used. HSE06's exact exchange is on VASP's coarser grid (PRECFOCK = Fast), which by an estimate puts about 1% of such cases off by 0.02 to 0.05 eV, or over 10% of a small value.", "search": "Paths were searched with the potential PET-MAD (PET-MAD-S 1.6, learned from r²SCAN without spin), with D3(BJ) added. From 2 choices of reacting atoms it relaxed 98 poses with the bonds half made, tried to climb from 4 of them to saddles, and drove the bonds from 10 other starts, and found 10 paths, repeats included. 4 of the lowest paths were then tried in DFT. Each saddle has a negative curvature in DFT, and was followed down on both sides. A lower path, or another reaction altogether, may exist. Beside those counts, a second search from 22 new starts, with another learned potential, offered DFT two further paths. The lowest product was also sought by a second search, from new starts. ", "zero_point_terms": "They are harmonic, from the vibrations of 11 atoms at and around the reacting bonds, with all the others held. DFT's are from central differences of 0.03 Å, which soften the turning of an X–H, so that a free H₂'s or HF's reads up to about 200i cm⁻¹. "}, "known_errors": ["This sort of step hasn't been checked against measurements. Where 17 saddles from the same search were set against experiments, mostly for small molecules on silicon and metals, r²SCAN+rVV10's energy from the gas was off by 0.38 eV on average (70% of their mean size), and too low in 16. These checks, and any counts of repeated searches, are from calculations in our DFT code, another code. The quickest 26 of 28 steps that were searched afresh in both codes had the same sort of outcome, though in one a search found only a part of the path. Their r²SCAN+rVV10 barriers and other energies differed by a mean 0.018 eV (under 2%), and by at most 0.05 eV but for two reaction energies (0.13 and 0.28 eV), whose searches probably found different products. The other 2 weren't compared.", "In a random 44 steps with a whole barrier, a harder search from another seed moved that by a mean 0.04 eV (3%), and lowered no highest saddle by over 0.05 eV, but in two it found only a barrier 0.3 or 0.5 eV (5 or 48%) higher. Of eight with a partial or stray path, it lowered one by 1.05 eV (75% of those barriers' mean). Of 11 with no barrier, it gave a saddle in one. ", "Energies are electronic ones, extrapolated to no smearing, with no zero-point, thermal or entropy terms and no spin–orbit coupling. They hold for this slab and coverage, and the slab's size wasn't varied for this case.", "A surface that earlier steps prepared may not be in its lowest form. "], "doubts": ["Some of these results are doubtful; see the notes after them."], "reacting_bonds": {"mechanism_searched": "A proton moves from OH to OH, which leaves as H₂O.", "site_and_mechanism": "directly", "bonds_to_form": ["O81–H100"], "bonds_to_break": ["O82–H100"], "bonds_free_to_break_or_stay": ["O81–Mg33", "O81–Mg65", "O81–Mg66", "O81–Mg69", "O81–Mg70"]}, "outcome": "Two saddles were found on the path. On the way other bonds change, and later change back (in intermediate 1, Cl99–H100 formed; in intermediate 2, Cl97–H100 formed). Once what leaves is taken away, Cl97 moves by 2.2 Å and bonds to Mg69, Mg65 and Mg66. No path with both motions was calculated, and one may rise higher. A proton is held on the way by the surface's own Cl, so the surface helps this path as a base or a relay would. The proton goes from one OH to the other by way of two adsorbed Cl atoms, and the water has already formed at the highest saddle. ", "values": [{"quantity": "barrier", "definition": "The energy of saddle 2 less that of the surface before the step. It's the path's largest rise from a minimum to a later saddle.", "eV": {"HSE06-D3(BJ)": 1.91, "rev-vdW-DF2": 1.68, "RPBE": 1.44}, "zero_point_term_to_add_eV": {"r²SCAN+rVV10": -0.02}}, {"quantity": "reverse barrier, with further reactions", "definition": "The energy of saddle 1 less that of intermediate 2. It's the largest such rise on the way back from the path's end. It isn't that of the equation as written, since other bonds have changed too (in intermediate 2, Cl99–H100 formed).", "eV": {"r²SCAN+rVV10": 0.7, "HSE06-D3(BJ)": 0.68, "rev-vdW-DF2": 0.68, "RPBE": 0.68}, "agreement": "The slab's 3 methods with dispersion span 0.02 eV, or 3% of r²SCAN+rVV10's value.", "zero_point_term_to_add_eV": {"r²SCAN+rVV10": 0.0}}, {"quantity": "reaction energy", "definition": "The energy of the products apart less that of the surface before the step. It's negative where the step releases energy. The surface after was relaxed from this path's end, and may not be in its lowest form.", "eV": {"r²SCAN+rVV10": 1.76, "HSE06-D3(BJ)": 1.69, "rev-vdW-DF2": 1.54, "RPBE": 1.0}, "agreement": "The slab's 3 methods with dispersion agree on the sign, and span 0.22 eV, or 12% of r²SCAN+rVV10's value. RPBE, without dispersion, has the same sign as r²SCAN+rVV10.", "zero_point_term_to_add_eV": {"r²SCAN+rVV10": -0.08}}, {"quantity": "reaction energy before anything leaves"}, {"quantity": "desorption energy of what leaves"}], "rate_constants": {"about": "log₁₀ of rates in s⁻¹ over one saddle at one site, by harmonic transition-state theory. Each takes its method's energies, and r²SCAN+rVV10's quantum vibrations of the atoms that the zero-point terms cover, with those under 50 cm⁻¹ raised to that. The spread is that of the methods with dispersion. It isn't the whole error, since tunnelling, other paths, anharmonic motion and the other atoms' entropy are left out. None is given where a barrier is too low for the theory, or from a molecule that the method binds by under 3kT. They haven't been checked against measurements, and aren't rates of growth or etching.", "tables": [{"of": "From the surface before the step over saddle 2.", "rates": [{"celsius": 25, "log10_per_second": {"r²SCAN+rVV10": -19.1, "HSE06-D3(BJ)": -19.7, "rev-vdW-DF2": -15.7, "RPBE": -11.8}, "spread_in_decades": 4.0}, {"celsius": 250, "log10_per_second": {"r²SCAN+rVV10": -5.5, "HSE06-D3(BJ)": -5.8, "rev-vdW-DF2": -3.6, "RPBE": -1.3}, "spread_in_decades": 2.2}, {"celsius": 600, "log10_per_second": {"r²SCAN+rVV10": 1.7, "HSE06-D3(BJ)": 1.5, "rev-vdW-DF2": 2.9, "RPBE": 4.2}, "spread_in_decades": 1.4}]}]}, "notes": ["Where two minima follow each other on the path, the saddle between them wasn't located. They can differ in conformation or in bonding.", "No saddle was located between intermediate 1 and intermediate 2.", "A separate search over sites and conformers found no product of this equation alone that lies more than 0.05 eV below this path's."], "states": {"about": "All of these are r²SCAN+rVV10's, unless a key names another method. An atom's number is its place in the cell, and a bonded neighbour is any atom within about 1.3 times the sum of the covalent radii, which at a saddle can be a mere contact. Energies count from the surface before the step, with any arriving gas far away. An imaginary wavenumber is from DFT's curvature along a direction that the optimiser's model gave, so its size is roughly a lower limit. Stiff vibrations are the harmonic ones above 1300 cm⁻¹, of the atoms around the reacting bonds alone. A slab's gap and edges are those of the whole thin slab at its k-points, surface states and underside included, so they aren't the material's own. Where a molecule has no bound empty level, its LUMO is a state of its box. The dipole is the whole cell's, and is positive where its positive end is on top. Bader's charges are from VASP's smooth valence density, in basins that critic2 found, and in tests lay up to 0.23 e from those of our DFT code (about 6% of Si's, and 10% of H's). ", "in_order": [{"state": "the surface before the step", "is": "a minimum", "energy_eV": 0.0, "lengths_Å": {"O81–H100": 3.29, "O82–H100": 1.01, "O81–Mg33": 2.21, "O81–Mg65": 2.08, "O81–Mg66": 2.19, "O81–Mg69": 2.22, "O81–Mg70": 2.38}, "stiff_vibrations_per_cm": [2826, 2918], "bonded_neighbours_Å": {"Mg33": "O54 2.07, O53 2.08, O50 2.08, O17 2.09, O49 2.10, O81 2.21", "Mg65": "O96 2.01, O49 2.06, O81 2.08, O84 2.09, O93 2.11", "Mg66": "O94 2.01, O93 2.03, O50 2.06, O81 2.19, O82 2.19", "Mg69": "O88 2.02, O53 2.08, O85 2.10, O84 2.10, O81 2.22", "Mg70": "O86 2.01, O85 2.03, O82 2.12, O54 2.21, O81 2.38, Cl97 2.44", "O81": "H98 1.01, Mg65 2.08, Mg66 2.19, Mg33 2.21, Mg69 2.22, Mg70 2.38", "O82": "H100 1.01, Mg70 2.12, Mg66 2.19, Mg34 2.20, Mg71 2.23, Mg67 2.35", "H100": "O82 1.01"}, "bader_charges_e": {"Mg33": 1.67, "Mg65": 1.67, "Mg66": 1.68, "Mg69": 1.68, "Mg70": 1.68, "O81": -1.57, "O82": -1.57, "H100": 0.63}, "gap_eV": {"r²SCAN+rVV10": 3.91, "HSE06-D3(BJ)": 4.57}, "band_edges_from_the_vacuum_eV": {"r²SCAN+rVV10": {"highest_filled": -6.76, "lowest_empty": -2.85}, "HSE06-D3(BJ)": {"highest_filled": -7.38, "lowest_empty": -2.8}}, "dipole_e_Å": -1.24}, {"state": "the path's start", "is": "a minimum", "energy_eV": 0.0, "lengths_Å": {"O81–H100": 3.3, "O82–H100": 1.01, "O81–Mg33": 2.21, "O81–Mg65": 2.08, "O81–Mg66": 2.18, "O81–Mg69": 2.22, "O81–Mg70": 2.38}}, {"state": "saddle 1", "is": "a saddle", "energy_eV": 1.17, "lengths_Å": {"O81–H100": 3.1, "O82–H100": 1.81, "O81–Mg33": 2.44, "O81–Mg65": 2.17, "O81–Mg66": 2.28, "O81–Mg69": 2.21, "O81–Mg70": 2.3}, "angles_deg": {"O82–H100–O81": 69, "Mg33–O81–H100": 119, "Mg65–O81–H100": 136, "Mg66–O81–H100": 60, "Mg69–O81–H100": 127, "Mg70–O81–H100": 53}, "imaginary_wavenumber_per_cm": 557, "stiff_vibrations_per_cm": [1900, 3584], "bonded_neighbours_Å": {"Mg33": "O17 2.03, O50 2.06, O54 2.06, O53 2.08, O49 2.08, O81 2.44", "Mg65": "O96 2.01, O49 2.05, O84 2.09, O93 2.09, O81 2.17", "Mg66": "O94 1.99, O50 2.06, O93 2.08, O82 2.09, O81 2.28", "Mg69": "O88 2.01, O53 2.05, O84 2.08, O85 2.09, O81 2.21", "Mg70": "O86 2.00, O85 2.07, O82 2.08, O54 2.09, O81 2.30, Cl97 2.69", "O81": "H98 0.97, Mg65 2.17, Mg69 2.21, Mg66 2.28, Mg70 2.30, Mg33 2.44", "O82": "Mg70 2.08, Mg66 2.09, Mg34 2.11, Mg71 2.15, Mg67 2.21", "H100": "Cl97 1.37"}, "bader_charges_e": {"Mg33": 1.67, "Mg65": 1.67, "Mg66": 1.68, "Mg69": 1.67, "Mg70": 1.67, "O81": -1.53, "O82": -1.62, "H100": 0.42}, "gap_eV": {"r²SCAN+rVV10": 3.62, "HSE06-D3(BJ)": 4.31}, "dipole_e_Å": -0.92, "other_bonds_since_the_reactants": "Cl97–H100 formed"}, {"state": "intermediate 1", "is": "a minimum", "energy_eV": 0.54, "lengths_Å": {"O81–H100": 3.89, "O82–H100": 2.72, "O81–Mg33": 2.32, "O81–Mg65": 2.12, "O81–Mg66": 2.23, "O81–Mg69": 2.19, "O81–Mg70": 2.33}, "other_bonds_since_the_reactants": "Cl99–H100 formed"}, {"state": "intermediate 2", "is": "a minimum", "energy_eV": 0.47, "lengths_Å": {"O81–H100": 3.0, "O82–H100": 3.16, "O81–Mg33": 2.36, "O81–Mg65": 2.14, "O81–Mg66": 2.26, "O81–Mg69": 2.19, "O81–Mg70": 2.31}, "stiff_vibrations_per_cm": [3484], "bonded_neighbours_Å": {"Mg33": "O17 2.06, O54 2.06, O50 2.06, O53 2.09, O49 2.09, O81 2.36", "Mg65": "O96 2.02, O49 2.06, O93 2.09, O84 2.11, O81 2.14", "Mg66": "O94 2.02, O82 2.11, O93 2.11, O50 2.16, O81 2.26, Cl99 2.61", "Mg69": "O88 2.01, O53 2.05, O85 2.08, O84 2.10, O81 2.19", "Mg70": "O86 2.01, O82 2.11, O85 2.12, O54 2.17, O81 2.31, Cl97 2.56", "O81": "H98 0.98, Mg65 2.14, Mg69 2.19, Mg66 2.26, Mg70 2.31, Mg33 2.36", "O82": "Mg34 2.07, Mg71 2.10, Mg67 2.10, Mg70 2.11, Mg66 2.11", "H100": "Cl99 1.46, Cl97 1.67"}, "bader_charges_e": {"Mg33": 1.67, "Mg65": 1.68, "Mg66": 1.68, "Mg69": 1.68, "Mg70": 1.68, "O81": -1.54, "O82": -1.66, "H100": 0.41}, "gap_eV": {"r²SCAN+rVV10": 4.15, "HSE06-D3(BJ)": 4.94}, "dipole_e_Å": -0.73, "other_bonds_since_the_reactants": "Mg66–Cl99, Cl97–H100 and Cl99–H100 formed, and Mg67–Cl99 parted"}, {"state": "saddle 2", "is": "a saddle", "lengths_Å": {"O81–H100": 1.03, "O82–H100": 3.62, "O81–Mg33": 3.55, "O81–Mg65": 2.08, "O81–Mg66": 2.22, "O81–Mg69": 3.11, "O81–Mg70": 3.15}, "angles_deg": {"O82–H100–O81": 67, "Mg33–O81–H100": 137, "Mg65–O81–H100": 104, "Mg66–O81–H100": 75, "Mg69–O81–H100": 164, "Mg70–O81–H100": 127}, "stiff_vibrations_per_cm": [1597, 2551, 2721], "bonded_neighbours_Å": {"Mg33": "O17 1.98, O50 2.04, O54 2.05, O49 2.07, O53 2.09", "Mg65": "O96 1.97, O93 2.07, O81 2.08, O49 2.10, O84 2.12", "Mg66": "O94 1.97, O82 2.13, O93 2.16, O81 2.22, O50 2.26, Cl99 2.63", "Mg69": "O88 1.94, O85 2.04, O84 2.06, O53 2.08", "Mg70": "O86 1.95, O82 2.10, O85 2.13, O54 2.29, Cl97 2.41", "O81": "H98 1.02, H100 1.03, Mg65 2.08, Mg66 2.22", "O82": "Mg34 2.08, Mg70 2.10, Mg66 2.13, Mg67 2.15, Mg71 2.15", "H100": "O81 1.03"}, "bader_charges_e": {"Mg33": 1.65, "Mg65": 1.67, "Mg66": 1.68, "Mg69": 1.66, "Mg70": 1.67, "O81": -1.48, "O82": -1.67, "H100": 0.64}, "gap_eV": {"r²SCAN+rVV10": 3.66, "HSE06-D3(BJ)": 4.42}, "dipole_e_Å": -1.21, "other_bonds_since_the_reactants": "Mg66–Cl99 and Mg78–Cl99 formed, and Mg67–Cl99 parted"}, {"state": "the path's end", "is": "a minimum", "lengths_Å": {"O81–H100": 1.02, "O82–H100": 3.71, "O81–Mg33": 3.67, "O81–Mg65": 2.11, "O81–Mg66": 2.19, "O81–Mg69": 3.29, "O81–Mg70": 3.26}, "stiff_vibrations_per_cm": [1583, 2717, 2813], "bonded_neighbours_Å": {"Mg33": "O17 1.98, O50 2.05, O54 2.05, O49 2.07, O53 2.08", "Mg65": "O96 1.97, O93 2.06, O49 2.11, O81 2.11, O84 2.11", "Mg66": "O94 1.96, O82 2.13, O93 2.15, O81 2.19, O50 2.20, Cl99 2.87", "Mg69": "O88 1.94, O85 2.03, O84 2.06, O53 2.08", "Mg70": "O86 1.95, O82 2.11, O85 2.12, O54 2.29, Cl97 2.41", "O81": "H98 1.02, H100 1.02, Mg65 2.11, Mg66 2.19", "O82": "Mg34 2.08, Mg70 2.11, Mg66 2.13, Mg67 2.15, Mg71 2.16", "H100": "O81 1.02"}, "bader_charges_e": {"Mg33": 1.65, "Mg65": 1.67, "Mg66": 1.68, "Mg69": 1.66, "Mg70": 1.66, "O81": -1.47, "O82": -1.67, "H100": 0.66}, "gap_eV": {"r²SCAN+rVV10": 3.56, "HSE06-D3(BJ)": 4.37}, "dipole_e_Å": -1.2, "other_bonds_since_the_reactants": "Mg66–Cl99 and Mg78–Cl99 formed, and Mg67–Cl99 parted"}, {"state": "the surface after the step", "is": "a minimum", "bonded_neighbours_Å": {"Mg33": "O17 2.00, O50 2.03, O49 2.06, O54 2.07, O53 2.09", "Mg65": "O96 1.97, O93 2.03, O49 2.08, O84 2.11, Cl97 2.56", "Mg66": "O94 1.96, O93 2.10, O82 2.21, O50 2.46, Cl97 2.57, Cl99 2.60", "Mg69": "O88 1.96, O53 2.07, O85 2.09, O84 2.10, Cl97 2.51", "Mg70": "O86 1.97, O54 2.08, O82 2.09, O85 2.11, Cl97 2.54", "O82": "Mg70 2.09, Mg34 2.11, Mg71 2.13, Mg67 2.13, Mg66 2.21"}, "bader_charges_e": {"Mg33": 1.65, "Mg65": 1.67, "Mg66": 1.69, "Mg69": 1.67, "Mg70": 1.67, "O82": -1.67}, "gap_eV": {"r²SCAN+rVV10": 3.58, "HSE06-D3(BJ)": 4.3}, "band_edges_from_the_vacuum_eV": {"r²SCAN+rVV10": {"highest_filled": -5.97, "lowest_empty": -2.39}, "HSE06-D3(BJ)": {"highest_filled": -6.6, "lowest_empty": -2.31}}, "dipole_e_Å": -0.85, "other_bonds_since_the_reactants": "Mg65–Cl97, Mg66–Cl97, Mg66–Cl99, Mg69–Cl97 and Mg78–Cl99 formed, and Mg67–Cl99 parted"}, {"state": "the leaving gas", "is": "a molecule of H₂O", "lengths_Å": {"O81–H100": 0.96}, "stiff_vibrations_per_cm": [1629, 3778, 3881], "bonded_neighbours_Å": {"O81": "H100 0.96, H98 0.96", "H100": "O81 0.96"}, "bader_charges_e": {"O81": -1.23, "H100": 0.62}, "homo_lumo_gap_eV": {"r²SCAN+rVV10": 7.2, "HSE06-D3(BJ)": 7.96}}]}, "structures": {"about": "Positions in Å of the reacting groups and the atoms that hold them, with the vacuum along +z. The minima and saddles are r²SCAN+rVV10's. The slab is periodic in its plane, so two bonded atoms may be printed a cell apart.", "the path's start": "O17 1.46 1.48 6.00; Mg33 1.48 1.48 8.09; Mg34 1.46 4.45 8.11; O49 -0.01 0.01 8.13; O50 0.00 2.95 8.15; O53 2.93 0.00 8.13; O54 2.93 2.96 8.17; Mg65 -0.09 -0.09 10.18; Mg66 -0.16 2.96 10.20; Mg67 -0.11 6.03 10.38; Mg69 3.02 -0.08 10.20; Mg70 3.15 2.98 10.37; Mg71 3.01 6.00 10.20; O81 1.36 1.40 10.30; O82 1.52 4.34 10.31; O84 1.47 -1.48 10.22; O85 4.46 1.45 10.17; O86 4.47 4.48 10.22; O88 4.44 -1.51 10.21; O93 -1.52 1.46 10.22; O94 -1.53 4.44 10.18; O96 -1.52 -1.50 10.22; Cl97 2.63 2.36 12.68; H98 1.62 1.60 11.26; Cl99 0.39 5.57 12.68; H100 1.34 4.55 11.28", "saddle 1": "O17 1.46 1.48 6.00; Mg33 1.47 1.49 8.03; Mg34 1.45 4.46 8.14; O49 0.01 0.02 8.14; O50 0.01 2.93 8.14; O53 2.93 0.01 8.14; O54 2.93 2.94 8.15; Mg65 -0.09 -0.09 10.19; Mg66 -0.13 3.05 10.19; Mg67 -0.05 5.96 10.46; Mg69 3.02 -0.09 10.18; Mg70 3.07 3.03 10.23; Mg71 2.95 5.96 10.20; O81 1.44 1.42 10.47; O82 1.49 4.38 10.25; O84 1.47 -1.47 10.24; O85 4.42 1.46 10.23; O86 4.46 4.47 10.20; O88 4.45 -1.51 10.22; O93 -1.48 1.47 10.24; O94 -1.55 4.44 10.17; O96 -1.52 -1.50 10.22; Cl97 2.41 3.23 12.83; H98 1.53 1.59 11.42; Cl99 0.06 5.72 12.82; H100 1.69 4.09 12.03", "saddle 2": "O17 1.46 1.48 6.00; Mg33 1.46 1.50 7.98; Mg34 1.46 4.42 8.17; O49 0.02 0.02 8.16; O50 0.01 2.93 8.17; O53 2.92 0.01 8.16; O54 2.92 2.93 8.17; Mg65 -0.16 -0.10 10.25; Mg66 -0.22 3.10 10.41; Mg67 -0.03 5.94 10.19; Mg69 3.12 -0.16 10.22; Mg70 3.12 3.12 10.45; Mg71 2.96 5.95 10.20; O81 0.70 1.37 11.45; O82 1.46 4.40 10.25; O84 1.49 -1.42 10.25; O85 4.39 1.44 10.18; O86 4.49 4.49 10.21; O88 4.48 -1.54 10.22; O93 -1.55 1.43 10.12; O94 -1.54 4.53 10.13; O96 -1.52 -1.53 10.23; Cl97 2.99 2.44 12.76; H98 1.52 1.60 12.02; Cl99 -1.42 2.88 12.74; H100 -0.07 1.67 12.06", "the path's end": "O17 1.46 1.48 6.00; Mg33 1.46 1.49 7.98; Mg34 1.46 4.42 8.17; O49 0.02 0.02 8.16; O50 0.01 2.92 8.17; O53 2.92 0.02 8.16; O54 2.92 2.93 8.17; Mg65 -0.17 -0.09 10.26; Mg66 -0.22 3.08 10.35; Mg67 -0.03 5.94 10.19; Mg69 3.13 -0.15 10.23; Mg70 3.12 3.12 10.45; Mg71 2.96 5.95 10.20; O81 0.56 1.42 11.54; O82 1.46 4.40 10.25; O84 1.49 -1.40 10.26; O85 4.39 1.44 10.18; O86 4.49 4.49 10.22; O88 4.48 -1.55 10.22; O93 -1.55 1.42 10.09; O94 -1.52 4.53 10.14; O96 -1.53 -1.53 10.23; Cl97 2.94 2.42 12.75; H98 1.37 1.66 12.12; Cl99 -1.81 2.80 12.72; H100 -0.25 1.68 12.10"}, "notes_on_the_results": {"doubts": ["What leaves is still bonded at the path's end (Mg65–O81), yet its leaving costs little or nothing. The surface's rearrangement afterwards probably hides that cost, so the desorption energy and the largest rise may be far too low.", "At saddle 2 none of the step's own bonds is clearly forming or breaking: each is either well beyond a bond's length or little changed by the unstable mode, in which Cl99 moves most. So it's either a very loose saddle or that of another motion on the way, such as a group's turning. Values that rest on it are this path's, and a better path may lie lower."]}, "run_times": ["search for the lowest product with the learned potential PET-MAD and D3(BJ), 3 runs (98 to 100 atoms): 250 to 296 s each on 16 vCPUs (AMD EPYC).", "r²SCAN+rVV10 relaxation in VASP, with the learned potential PET-MAD choosing the steps, 3 runs (96 to 98 atoms): 263 to 387 s each on 16 vCPUs (AMD EPYC, Intel Xeon).", "r²SCAN+rVV10 single point in VASP, after a rough start in RPBE, 27 runs (96 to 100 atoms): 175 to 994 s each on 32 vCPUs (AMD EPYC, Intel Xeon).", "r²SCAN+rVV10 relaxation of a molecule in VASP, with the learned potential PET-MAD choosing the steps, 3 runs (2 to 3 atoms): 57 to 111 s each on 8 vCPUs (AMD EPYC, Intel Xeon).", "r²SCAN+rVV10 single point of a molecule in VASP, after a rough start in RPBE, 3 runs (2 to 3 atoms): 82 to 110 s each on 8 vCPUs (AMD EPYC).", "r²SCAN+rVV10 relaxation in VASP, with the learned potential PET-MAD choosing the steps, 13 runs (97 to 100 atoms): 203 to 1,074 s each on 32 vCPUs (AMD EPYC, Intel Xeon).", "relaxations with the learned potential PET-MAD and D3(BJ), 3 runs (97 to 100 atoms): 157 to 382 s each on 8 vCPUs (AMD EPYC).", "search for the step's paths with the learned potential PET-MAD and D3(BJ) (100 atoms): 1,605 s on 16 vCPUs (AMD EPYC).", "starts for a second search with the learned potential PET-MAD and D3(BJ) (100 atoms): 242 s on 8 vCPUs (Intel Xeon).", "searches for saddles and their ends with a learned potential, and not DFT (100 atoms): 37 s on one shared H100.", "single points on a second search's paths with the learned potential PET-MAD and D3(BJ) (100 atoms): 114 s on 4 vCPUs (AMD EPYC).", "r²SCAN+rVV10 search for saddles and their ends in VASP, with the learned potential PET-MAD choosing the steps (100 atoms): 4,625 s on 32 vCPUs (Intel Xeon).", "first guesses at the step's saddles with the learned potential PET-MAD and D3(BJ) (100 atoms): 320 s on 16 vCPUs (AMD EPYC).", "relaxations with a learned potential, and not DFT (97 atoms): 15 s on one shared H100.", "checks of the proposed structures with the learned potential PET-MAD and D3(BJ) (100 atoms): 30 s on 8 vCPUs (AMD EPYC).", "rev-vdW-DF2 single point of a molecule in VASP, after a rough start in RPBE, 2 runs (3 atoms): 35 to 39 s each on 8 vCPUs (AMD EPYC).", "RPBE single point of a molecule in VASP, after a rough start in RPBE, 2 runs (3 atoms): 17 to 21 s each on 8 vCPUs (AMD EPYC).", "HSE06-D3(BJ) single point of a molecule in VASP, after a rough start in RPBE, 2 runs (3 atoms): 25 to 30 s each on 8 vCPUs (AMD EPYC).", "rev-vdW-DF2 single point in VASP, after a rough start in RPBE, 9 runs (97 to 100 atoms): 98 to 326 s each on 16 vCPUs (AMD EPYC, Intel Xeon).", "RPBE single point in VASP, after a rough start in RPBE, 9 runs (97 to 100 atoms): 71 to 185 s each on 16 vCPUs (AMD EPYC, Intel Xeon).", "HSE06-D3(BJ) single point in VASP, after a rough start in RPBE, 9 runs (97 to 100 atoms): 196 to 391 s each on 32 vCPUs (AMD EPYC, Intel Xeon).", "r²SCAN+rVV10 force constants by finite differences in VASP, 10 runs (97 to 100 atoms): 1,604 to 4,663 s each on 32 vCPUs (AMD EPYC, Intel Xeon).", "r²SCAN+rVV10 force constants by finite differences in VASP, 2 runs (3 atoms): 390 to 432 s each on 8 vCPUs (AMD EPYC, Intel Xeon).", "r²SCAN+rVV10 search for a saddle and its ends in VASP, with the learned potential PET-MAD choosing the steps, 2 runs (100 atoms): 2,116 to 5,536 s each on 32 vCPUs (AMD EPYC, Intel Xeon).", "r²SCAN+rVV10 chain of points between two minima in VASP, with the learned potential PET-MAD choosing the steps (100 atoms): 874 s on 32 vCPUs (AMD EPYC)."]}